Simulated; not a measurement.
{"material": "KSbO₃/NaTaO₃ on SrTiO₃(001)", "family": "junctions of perovskite oxides", "design": {"substrate": "SrTiO3", "face": "001", "first": "KSbO3", "second": "NaTaO3"}, "junction": "KSbO₃/NaTaO₃ on SrTiO₃(001)", "structure": "perovskite", "substrate": "SrTiO₃", "face": "(001)", "method": {"program": "dft", "version": "0.2.0 for most permittivities and relaxations of superlattices", "settings": "PAW at 520 eV. Each layer is relaxed in r²SCAN as a strained bulk crystal. Its band edges are those of a dielectric-dependent hybrid, which is PBE0 with its share of exact exchange set once to the inverse of the layer's electronic permittivity in r²SCAN. r²SCAN adds the shifts from a finer k-mesh and from spin–orbit coupling. The potentials at the atoms of an r²SCAN superlattice line up the two layers, whose middles are held while the interfaces relax, and the barriers are the mean of its two interfaces'."}, "check_against_measurements": {"summary": "The barrier for holes was compared with five measured junctions (Schafranek et al., 2011; Treske et al., 2015; Baniecki et al., 2017; Kim et al., 2019; Hoffmann et al., 2026), which are too few for a verdict. Two of the five are photoemission values that their authors think 0.3 and 0.4 eV too small, and two more junctions were left out since laboratories disagree. Its mean error was 0.58 eV in a value, more than the measured values' mean size of 0.34 eV, and 0.43 eV in a change between two junctions, which beats predicting no change (0.73 eV) only through one of the five. Two barriers calculated as 1.1 eV were measured as 0.16 and 0.30 eV, and one calculated as −0.54 eV as 0.15 eV. HSE06, which hadn't been chosen beforehand, did better on the same five, with 0.37 eV in a value and 0.16 eV in a change. The barrier for electrons did worse than predicting no change, with a mean error of 1.2 eV on six junctions, whose values were derived from valence offsets and gaps, or from tunnelling fits that their authors call underestimates (Kim et al., 2017 and 2019; Cho et al., 2021). Alloys and the gaps are unchecked.", "properties": {"barrier for holes": {"bar": "missed, with too few cases, an error in a change of 0.43 eV, against a bar of 0.35 and 0.73 for predicting no change, and an error in a value of 0.58 eV, against a bar of 0.17", "least_change_taken_as_resolved": "0.75 eV"}}, "failed": {"barrier for electrons": "an error in a change of 0.83 eV, against a bar of 0.13 and 0.27 for predicting no change"}}, "warnings": "An alloy is one small ordered cell, the interfaces are undoped, and the atoms don't vibrate. Whether a layer could be grown, or would relax its strain, separate or take another structure, is untested. Each bulk layer keeps a centre of inversion, so a ferroelectric is calculated unpolarised. The superlattice's free planes can polarise. In five junctions with a titanate, barring their moves in the plane changed the r²SCAN line-up by up to 0.05 eV. Relaxed in the DFT code's r²SCAN, eleven alloys' lattice constants lay from 0.1% below to 0.8% above the interpolated ones, so an alloy's strains can be out by that much. Two B cations in equal amounts are in rock-salt order, whose gap may be far from a random alloy's. The layers share an AO plane at one interface and a BO₂ plane at the other, and the barriers are the mean of the two. Those planes leave no charge even where the cations' valences differ, so any electron gas is left out.", "definitions": "The barrier for electrons is the second layer's conduction edge less the first's, and that for holes is the first's valence edge less the second's. Of the four methods, the last is the result, and the only one that the check against measurements speaks of. The substrate only sets the lattice in the plane. Strain is positive under tension, against a lattice that in an alloy is interpolated linearly between calculated ones.", "barriers_from_the_first_layer_into_the_second_eV": {"r²SCAN": {"electrons": 2.836, "holes": 0.038}, "HSE06": {"electrons": 3.247, "holes": -0.146}, "dielectric-dependent hybrid": {"electrons": 3.265, "holes": -0.149}, "that hybrid with spin–orbit coupling": {"electrons": 3.154, "holes": -0.138}}, "calculated_alignment": "staggered (type II)", "layers": [{"material": "KSbO₃", "is_an_ordered_model_of_an_alloy": false, "strains_along_the_cell_vectors_in_the_plane_percent": [-1.46, -1.46], "principal_strains_in_the_plane_percent": [-1.46, -1.46], "strain_along_the_growth_percent": 0.57, "mean_bonds_A": {"Sb–O": 1.968}, "mean_B_O_B_angles_degrees": {"in the plane": 174.0, "across the plane": 179.7}, "electronic_permittivity_r2scan": 4.64, "share_of_exact_exchange": 0.216, "orbitals_of_the_edges_r2scan": {"valence": {"O 2p": 1.0}, "conduction": {"O 2s": 0.139, "O 2p": 0.501, "Sb 5s": 0.352, "K 4s": 0.006}}, "gap_eV": {"r²SCAN": 0.292, "HSE06": 1.047, "dielectric-dependent hybrid": 1.437, "that hybrid with spin–orbit coupling": 1.436}, "structure_before_relaxing_A": {"symbols": ["O", "O", "O", "O", "O", "O", "O", "O", "O", "O", "O", "O", "Sb", "Sb", "Sb", "Sb", "K", "K", "K", "K"], "cell": [[5.524, 0.0, 0.0], [0.0, 5.524, 0.0], [0.0, 0.0, 7.999412]], "positions": [[1.2429, 1.5191, -0.199962], [4.0049, 1.2429, 0.199962], [1.5191, 4.2811, -0.199962], [4.2811, 4.0049, 0.199962], [0.276232, 0.0, 1.999853], [2.485768, 2.762, 1.999853], [1.5191, 1.2429, 4.199668], [4.2811, 1.5191, 3.799744], [1.2429, 4.0049, 4.199668], [4.0049, 4.2811, 3.799744], [-0.276232, 0.0, 5.999559], [3.038232, 2.762, 5.999559], [0.0, 0.0, 0.0], [2.762, 2.762, 0.0], [0.0, 0.0, 3.999706], [2.762, 2.762, 3.999706], [2.762, 0.0, 1.999853], [0.0, 2.762, 1.999853], [2.762, 0.0, 5.999559], [0.0, 2.762, 5.999559]]}, "structure_after_relaxing_A": {"symbols": ["O", "O", "O", "O", "O", "O", "O", "O", "O", "O", "O", "O", "Sb", "Sb", "Sb", "Sb", "K", "K", "K", "K"], "cell": [[5.524, 0.0, 0.0], [0.0, 5.524, 0.0], [0.0, -0.00082, 7.974141]], "positions": [[1.308418, 1.452748, 7.970635], [4.070418, 1.308431, 0.003506], [1.453582, 4.214748, 7.970635], [4.215582, 4.070431, 0.003506], [0.004821, -0.000205, 1.993535], [2.757179, 2.761795, 1.993535], [1.453582, 1.308021, 3.990576], [4.215582, 1.453158, 3.983565], [1.308418, 4.070021, 3.990576], [4.070418, 4.215158, 3.983565], [5.519179, -0.000615, 5.980606], [2.766821, 2.761385, 5.980606], [0.0, 0.0, -0.0], [2.762, 2.762, -0.0], [0.0, -0.00041, 3.987071], [2.762, 2.76159, 3.987071], [2.76215, -0.000205, 1.993535], [-0.00015, 2.761795, 1.993535], [2.76185, -0.000615, 5.980606], [0.00015, 2.761385, 5.980606]]}}, {"material": "NaTaO₃", "is_an_ordered_model_of_an_alloy": false, "strains_along_the_cell_vectors_in_the_plane_percent": [0.62, 0.62], "principal_strains_in_the_plane_percent": [0.62, 0.62], "strain_along_the_growth_percent": -0.06, "mean_bonds_A": {"Ta–O": 1.984}, "mean_B_O_B_angles_degrees": {"in the plane": 158.7, "across the plane": 157.6}, "electronic_permittivity_r2scan": 4.75, "share_of_exact_exchange": 0.211, "orbitals_of_the_edges_r2scan": {"valence": {"O 2p": 0.993}, "conduction": {"O 2p": 0.014, "Ta 5d": 0.986}}, "gap_eV": {"r²SCAN": 3.165, "HSE06": 4.148, "dielectric-dependent hybrid": 4.553, "that hybrid with spin–orbit coupling": 4.452}, "structure_before_relaxing_A": {"symbols": ["O", "O", "O", "O", "O", "O", "O", "O", "O", "O", "O", "O", "Ta", "Ta", "Ta", "Ta", "Na", "Na", "Na", "Na"], "cell": [[5.524, 0.0, 0.0], [0.0, 5.524, 0.0], [0.0, 0.0, 7.736289]], "positions": [[1.2429, 1.5191, -0.193383], [4.0049, 1.2429, 0.193383], [1.5191, 4.2811, -0.193383], [4.2811, 4.0049, 0.193383], [0.276234, 0.0, 1.934072], [2.485766, 2.762, 1.934072], [1.2429, 1.5191, 4.061527], [4.0049, 1.2429, 3.674761], [1.5191, 4.2811, 4.061527], [4.2811, 4.0049, 3.674761], [-0.276234, 0.0, 5.802216], [3.038234, 2.762, 5.802216], [0.0, 0.0, 0.0], [2.762, 2.762, 0.0], [0.0, 0.0, 3.868144], [2.762, 2.762, 3.868144], [2.762, 0.0, 1.934072], [0.0, 2.762, 1.934072], [2.762, 0.0, 5.802216], [0.0, 2.762, 5.802216]]}, "structure_after_relaxing_A": {"symbols": ["O", "O", "O", "O", "O", "O", "O", "O", "O", "O", "O", "O", "Ta", "Ta", "Ta", "Ta", "Na", "Na", "Na", "Na"], "cell": [[5.524, 0.0, 0.0], [0.0, 5.524, 0.0], [0.0, 0.0, 7.760217]], "positions": [[1.204579, 1.555827, 7.489258], [3.966579, 1.206173, 0.270959], [1.557421, 4.317827, 7.489258], [4.319421, 3.968173, 0.270959], [0.378922, 0.065236, 1.940054], [2.383078, 2.827236, 1.940054], [1.204579, 1.555827, 4.151068], [3.966579, 1.206173, 3.609149], [1.557421, 4.317827, 4.151068], [4.319421, 3.968173, 3.609149], [5.145078, -0.065236, 5.820163], [3.140922, 2.696764, 5.820163], [0.0, 0.0, 0.0], [2.762, 2.762, 0.0], [0.0, 0.0, 3.880108], [2.762, 2.762, 3.880108], [2.784828, -0.115817, 1.940054], [-0.022828, 2.646183, 1.940054], [2.739172, 0.115817, 5.820163], [0.022828, 2.877817, 5.820163]]}}], "superlattice": {"thicknesses_A": {"KSbO₃": 21.9, "NaTaO₃": 25.2}, "atoms_held": [1, 3, 6, 8, 11, 14, 17, 20, 23, 26, 29, 31, 34, 36, 39, 42, 45, 48, 51, 53, 56, 59, 63, 66, 70, 73, 76, 79, 82, 85, 89, 92, 95, 98, 102, 105, 108, 111, 115, 118], "structure_before_relaxing_A": {"symbols": ["O", "O", "O", "O", "O", "O", "O", "O", "O", "O", "O", "O", "O", "O", "O", "O", "O", "O", "O", "O", "O", "O", "O", "O", "O", "O", "O", "O", "O", "O", "O", "O", "O", "Sb", "Sb", "Sb", "Sb", "Sb", "Sb", "Sb", "Sb", "Sb", "Sb", "Sb", "K", "K", "K", "K", "K", "K", "K", "K", "K", "K", "K", "O", "O", "O", "O", "O", "O", "O", "O", "O", "O", "O", "O", "O", "O", "O", "O", "O", "O", "O", "O", "O", "O", "O", "O", "O", "O", "O", "O", "O", "O", "O", "O", "O", "O", "O", "O", "O", "O", "O", "Ta", "Ta", "Ta", "Ta", "Ta", "Ta", "Ta", "Ta", "Ta", "Ta", "Ta", "Ta", "Ta", "Na", "Na", "Na", "Na", "Na", "Na", "Na", "Na", "Na", "Na", "Na", "Na", "Na"], "cell": [[5.524, 0.0, 0.0], [0.0, 5.524, 0.0], [0.0, -0.002255, 47.149593]], "positions": [[1.308418, 1.451313, 47.146087], [1.308418, 1.452748, 7.970635], [1.308418, 1.451928, 15.944776], [4.070418, 1.307611, 7.977647], [4.070418, 1.306791, 15.951788], [1.453582, 4.213313, 47.146087], [1.453582, 4.214748, 7.970635], [1.453582, 4.213928, 15.944776], [4.215582, 4.069611, 7.977647], [4.215582, 4.068791, 15.951788], [0.004821, 5.523795, 1.993535], [0.004821, 5.522975, 9.967676], [0.004821, 5.522155, 17.941817], [2.757179, 2.761795, 1.993535], [2.757179, 2.760975, 9.967676], [2.757179, 2.760155, 17.941817], [1.453582, 1.308021, 3.990576], [1.453582, 1.307201, 11.964717], [1.453582, 1.306381, 19.938858], [4.215582, 1.453158, 3.983565], [4.215582, 1.452338, 11.957706], [4.215582, 1.451518, 19.931847], [1.308418, 4.070021, 3.990576], [1.308418, 4.069201, 11.964717], [1.308418, 4.068381, 19.938858], [4.070418, 4.215158, 3.983565], [4.070418, 4.214338, 11.957706], [4.070418, 4.213518, 19.931847], [5.519179, 5.523385, 5.980606], [5.519179, 5.522565, 13.954747], [2.766821, 2.761385, 5.980606], [2.766821, 2.760565, 13.954747], [2.766821, 2.759745, 21.928888], [0.0, 0.0, -0.0], [0.0, 5.52318, 7.974141], [0.0, 5.52236, 15.948282], [2.762, 2.76118, 7.974141], [2.762, 2.76036, 15.948282], [0.0, 5.52359, 3.987071], [0.0, 5.52277, 11.961212], [0.0, 5.52195, 19.935353], [2.762, 2.76159, 3.987071], [2.762, 2.76077, 11.961212], [2.762, 2.75995, 19.935353], [2.76215, 5.523795, 1.993535], [2.76215, 5.522975, 9.967676], [2.76215, 5.522155, 17.941817], [5.52385, 2.761795, 1.993535], [5.52385, 2.760975, 9.967676], [5.52385, 2.760155, 17.941817], [2.76185, 5.523385, 5.980606], [2.76185, 5.522565, 13.954747], [0.00015, 2.761385, 5.980606], [0.00015, 2.760565, 13.954747], [0.00015, 2.759745, 21.928888], [1.204579, 1.553572, 23.597983], [1.204579, 1.553572, 31.3582], [1.204579, 1.553572, 39.118417], [3.966579, 1.203918, 24.139901], [3.966579, 1.203918, 31.900118], [3.966579, 1.203918, 39.660335], [3.966579, 1.206173, 0.270959], [1.557421, 4.315572, 23.597983], [1.557421, 4.315572, 31.3582], [1.557421, 4.315572, 39.118417], [4.319421, 3.965918, 24.139901], [4.319421, 3.965918, 31.900118], [4.319421, 3.965918, 39.660335], [4.319421, 3.968173, 0.270959], [0.378922, 0.062981, 25.808996], [0.378922, 0.062981, 33.569213], [0.378922, 0.062981, 41.32943], [2.383078, 2.824981, 25.808996], [2.383078, 2.824981, 33.569213], [2.383078, 2.824981, 41.32943], [1.204579, 1.553572, 28.02001], [1.204579, 1.553572, 35.780227], [1.204579, 1.553572, 43.540444], [3.966579, 1.203918, 27.478091], [3.966579, 1.203918, 35.238308], [3.966579, 1.203918, 42.998525], [1.557421, 4.315572, 28.02001], [1.557421, 4.315572, 35.780227], [1.557421, 4.315572, 43.540444], [4.319421, 3.965918, 27.478091], [4.319421, 3.965918, 35.238308], [4.319421, 3.965918, 42.998525], [5.145078, 5.456509, 21.928888], [5.145078, 5.456509, 29.689105], [5.145078, 5.456509, 37.449322], [5.145078, 5.456509, 45.209539], [3.140922, 2.694509, 29.689105], [3.140922, 2.694509, 37.449322], [3.140922, 2.694509, 45.209539], [0.0, 5.521745, 23.868942], [0.0, 5.521745, 31.629159], [0.0, 5.521745, 39.389376], [2.762, 2.759745, 23.868942], [2.762, 2.759745, 31.629159], [2.762, 2.759745, 39.389376], [2.762, 2.762, 0.0], [0.0, 5.521745, 27.74905], [0.0, 5.521745, 35.509267], [0.0, 5.521745, 43.269484], [2.762, 2.759745, 27.74905], [2.762, 2.759745, 35.509267], [2.762, 2.759745, 43.269484], [2.784828, 5.405928, 25.808996], [2.784828, 5.405928, 33.569213], [2.784828, 5.405928, 41.32943], [5.501172, 2.643928, 25.808996], [5.501172, 2.643928, 33.569213], [5.501172, 2.643928, 41.32943], [2.739172, 0.113562, 21.928888], [2.739172, 0.113562, 29.689105], [2.739172, 0.113562, 37.449322], [2.739172, 0.113562, 45.209539], [0.022828, 2.875562, 29.689105], [0.022828, 2.875562, 37.449322], [0.022828, 2.875562, 45.209539]]}, "structure_after_relaxing_A": {"symbols": ["O", "O", "O", "O", "O", "O", "O", "O", "O", "O", "O", "O", "O", "O", "O", "O", "O", "O", "O", "O", "O", "O", "O", "O", "O", "O", "O", "O", "O", "O", "O", "O", "O", "Sb", "Sb", "Sb", "Sb", "Sb", "Sb", "Sb", "Sb", "Sb", "Sb", "Sb", "K", "K", "K", "K", "K", "K", "K", "K", "K", "K", "K", "O", "O", "O", "O", "O", "O", "O", "O", "O", "O", "O", "O", "O", "O", "O", "O", "O", "O", "O", "O", "O", "O", "O", "O", "O", "O", "O", "O", "O", "O", "O", "O", "O", "O", "O", "O", "O", "O", "O", "Ta", "Ta", "Ta", "Ta", "Ta", "Ta", "Ta", "Ta", "Ta", "Ta", "Ta", "Ta", "Ta", "Na", "Na", "Na", "Na", "Na", "Na", "Na", "Na", "Na", "Na", "Na", "Na", "Na"], "cell": [[5.524, 0.0, 0.0], [0.0, 5.524, 0.0], [0.0, -0.002255, 47.149593]], "positions": [[1.304231, 1.443357, 47.004897], [1.308418, 1.452748, 7.970635], [1.315805, 1.443838, 15.929559], [4.070418, 1.307611, 7.977647], [4.080337, 1.319029, 15.96066], [1.439785, 4.205502, 47.005355], [1.453582, 4.214748, 7.970635], [1.44357, 4.206112, 15.924035], [4.215582, 4.069611, 7.977647], [4.203056, 4.080518, 15.957798], [0.089908, 5.521105, 2.004593], [0.004821, 5.522975, 9.967676], [0.041333, 5.514526, 17.931722], [2.684603, 2.757876, 2.014943], [2.757179, 2.760975, 9.967676], [2.713378, 2.763098, 17.931329], [1.409131, 1.346169, 4.028613], [1.453582, 1.307201, 11.964717], [1.539357, 1.210896, 20.03787], [4.171389, 1.401503, 3.95441], [4.215582, 1.452338, 11.957706], [4.28222, 1.517651, 19.84588], [1.351402, 4.110341, 4.027737], [1.308418, 4.069201, 11.964717], [1.251767, 4.011861, 19.981798], [4.118128, 4.166021, 3.954246], [4.070418, 4.214338, 11.957706], [3.9798, 4.29457, 19.931988], [5.499829, 5.521098, 5.986993], [5.519179, 5.522565, 13.954747], [2.78651, 2.759342, 5.984956], [2.766821, 2.760565, 13.954747], [2.864078, 2.711963, 21.888647], [-0.007121, -0.001923, 0.011304], [0.0, 5.52318, 7.974141], [0.00118, 5.523183, 15.94121], [2.762, 2.76118, 7.974141], [2.758398, 2.761468, 15.940708], [0.005058, 5.519318, 3.997022], [0.0, 5.52277, 11.961212], [-0.010059, 5.522085, 19.92029], [2.757767, 2.75695, 3.998109], [2.762, 2.76077, 11.961212], [2.765279, 2.754056, 19.918552], [2.766501, 5.512178, 2.015737], [2.76215, 5.522975, 9.967676], [2.76069, 5.526888, 17.926662], [5.524627, 2.751331, 2.013481], [5.52385, 2.760975, 9.967676], [5.523008, 2.770718, 17.911692], [2.763046, 5.519992, 5.978758], [2.76185, 5.522565, 13.954747], [-0.000562, 2.758103, 5.978576], [0.00015, 2.760565, 13.954747], [0.000131, 2.765255, 21.894158], [1.22835, 1.555146, 23.81696], [1.204579, 1.553572, 31.3582], [1.197792, 1.561252, 39.12241], [3.999283, 1.227698, 24.039766], [3.966579, 1.203918, 31.900118], [3.953946, 1.193557, 39.653809], [4.072158, 1.307107, 0.105899], [1.609339, 4.360206, 23.67177], [1.557421, 4.315572, 31.3582], [1.564108, 4.324347, 39.119643], [4.3369, 3.97398, 24.050588], [4.319421, 3.965918, 31.900118], [4.332639, 3.955037, 39.651966], [4.205326, 4.077796, 0.105977], [0.311133, -0.010688, 25.815197], [0.378922, 0.062981, 33.569213], [0.353587, 0.076325, 41.328696], [2.474331, 2.864782, 25.813604], [2.383078, 2.824981, 33.569213], [2.402669, 2.845986, 41.321337], [1.200075, 1.552043, 27.978659], [1.204579, 1.553572, 35.780227], [1.155712, 1.620757, 43.48068], [3.945746, 1.165516, 27.487146], [3.966579, 1.203918, 35.238308], [3.940415, 1.200431, 43.038724], [1.579082, 4.317179, 28.025611], [1.557421, 4.315572, 35.780227], [1.607941, 4.382746, 43.485391], [4.364824, 3.91631, 27.540454], [4.319421, 3.965918, 35.238308], [4.344006, 3.961604, 43.039661], [5.365368, 5.538921, 21.890901], [5.151293, 5.463039, 29.69462], [5.145078, 5.456509, 37.449322], [5.247035, 5.493661, 45.21264], [3.136877, 2.669291, 29.695361], [3.140922, 2.694509, 37.449322], [3.01326, 2.735481, 45.211365], [0.025825, 5.504897, 23.869438], [0.0, 5.521745, 31.629159], [0.003032, 5.5068, 39.38559], [2.753898, 2.756056, 23.86909], [2.762, 2.759745, 31.629159], [2.765277, 2.744475, 39.38468], [2.782021, 2.758354, 0.008058], [-0.021572, 5.541392, 27.755139], [0.0, 5.521745, 35.509267], [0.027548, 5.483992, 43.268828], [2.768316, 2.791659, 27.761208], [2.762, 2.759745, 35.509267], [2.749007, 2.719838, 43.256399], [2.754819, 5.447802, 25.767289], [2.784828, 5.405928, 33.569213], [2.78966, 5.377014, 41.337338], [5.529856, 2.677944, 25.807784], [5.501172, 2.643928, 33.569213], [5.503687, 2.619556, 41.336858], [2.790161, 0.012142, 21.853903], [2.733202, 0.134441, 29.689331], [2.739172, 0.113562, 37.449322], [2.789594, 0.028397, 45.236816], [0.024453, 2.883354, 29.678936], [0.022828, 2.875562, 37.449322], [-0.017347, 2.798709, 45.232036]]}}, "run_times": ["r²SCAN relaxation of a strained layer in the DFT code, 4 runs (20 atoms): 19 to 76 s each on 16 vCPUs (AMD EPYC).", "r²SCAN bands and permittivity of a strained layer in the DFT code, 2 runs (20 atoms): 45 to 67 s each on 16 vCPUs (AMD EPYC).", "r²SCAN, HSE06, dielectric-dependent hybrid and spin–orbit levels of a strained layer in the DFT code, 2 runs (20 atoms): 133 to 241 s each on 16 vCPUs (AMD EPYC, Intel Xeon).", "r²SCAN relaxation of the superlattice (120 atoms): 357 s on 16 vCPUs (Intel Xeon)."]}